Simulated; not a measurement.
{"formula": "Ti2PdPt9", "space_group": "P4/mmm", "property": "plasma frequency and Fermi velocity", "method": {"name": "r²SCAN", "program": "The DFT code and BoltzTraP2 26.3.1", "known_error": "In our tests on 28 metals, its plasma frequencies missed the measured ones by 13% in the median and were mostly too high, most of all in the magnets Fe and FeSn, at 1.7 and 2.6 times the measured."}, "notes": ["BoltzTraP2 interpolated the bands from 728 irreducible k-points. The sums over the Fermi surface are at 300 K, without spin–orbit coupling. The plasma frequency is Drude's, unscreened. All electrons are taken to have one mean free path λ, which isn't calculated. Correlations that make electrons heavier are left out."], "values": {"plasma_frequency_eV": 4.34, "rms_fermi_velocity_1e5_m_per_s": 3.79, "resistivity_times_mean_free_path_1e-16_ohm_m2": 11.1, "lowest_plasma_frequency_eV": 3.18, "highest_plasma_frequency_eV": 4.82, "resistivity_times_mean_free_path_along_best_axis_1e-16_ohm_m2": 9.3, "resistivity_times_mean_free_path_along_worst_axis_1e-16_ohm_m2": 18.4}, "structure": {"cell": {"a": 3.921, "c": 11.77}, "sites": [["Ti", "2g", 0, 0, 0.327], ["Pd", "1a", 0, 0, 0], ["Pt", "1c", 0.5, 0.5, 0], ["Pt", "2e", 0, 0.5, 0.5], ["Pt", "2h", 0.5, 0.5, 0.3364], ["Pt", "4i", 0, 0.5, 0.1731]], "relaxed_in": "r²SCAN", "starting_structure": "a calculated one from the Alexandria database"}, "ground_state": {"method": "r²SCAN", "program": "dft", "energy_above_hull_meV_per_atom": 0, "magnetic_order": "none"}, "notes_on_the_results": {"notes": ["The plasma frequency is 4.82 eV in the ab plane and 3.18 along c, with a root mean square of 4.34. On their own k-mesh, these sums have 0.76 states per eV and atom at the Fermi level.", "The resistivity times λ is 9.30 × 10⁻¹⁶ Ω m² in the ab plane and 18.4 along c, with a harmonic mean of 11.1."]}, "run_times": {"this_property": ["r²SCAN single point with band energies (12 atoms, 256 k-points, bands at 56 k-points): 16 s on 4 vCPUs (AMD EPYC).", "r²SCAN single point with band energies, 6 runs (12 atoms, 256 k-points): from 10 s (bands at 126 k-points) to 26 s (bands at 320 k-points) on 16 vCPUs (AMD EPYC), summing to 2.1 min.", "BoltzTraP2, band interpolation and Boltzmann transport, 4 runs (12 atoms, 9 bands): from 4 s (56 irreducible k-points) to 8 s (728 irreducible k-points) on 4 vCPUs (Intel Xeon), summing to 24 s.", "Together these used 37 vCPU-minutes."]}}